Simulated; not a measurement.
{"formula": "Cs2K2RuO4", "space_group": "C2/m", "property": "Mössbauer parameters", "of": {"nucleus": "99Ru"}, "method": {"name": "r²SCAN", "program": "dft", "known_error": "In our tests its isomer shifts missed 11 measured ones by 0.06 mm/s on average, of a range of 1.9."}, "notes": ["The parameters are for atoms at rest. Velocities are for the γ ray of 89.4 keV. The coupling is eQVzz, for the excited level's tabulated quadrupole moment Q of +231 mb (Stone, IAEA, INDC(NDS)-0833, 2021).", "The hyperfine field rests on the calculated magnetic order, leaves out its orbital and dipolar parts, which can be as large, and isn't given as a value. In our tests on two oxides, with parallel spins, it was 0.9 and 2.9 times the measured one.", "The isomer shift is against Ru metal, from the density at the nucleus by a straight line that is fitted to the measured shifts of 11 sites. Four of those are complex ions, which we calculated in salts of our own choice. We haven't compared this nucleus's calculated couplings with measured ones.", "The gradients are those of the magnetic state, whose order, uneven filling of the orbitals or slight distortion can give a site a gradient or an asymmetry that the structure's symmetry forbids.", "The gradient at Ru depends on how its open d shell is filled, which spin–orbit coupling, left out here, can change. In our tests on four salts of Fe with nearly degenerate d orbitals, the splittings were mostly 1.6 to 3 times too large.", "Where the asymmetry is near 1, the signs and Vzz's axis say little.", "The remaining notes are on the crystal's structure and ground state.", "r²SCAN can choose the wrong magnetic order, or give one to a crystal that really has none."], "caution": "The crystal's structure or ground state is in some doubt; see the notes after the results.", "structure": {"cell": {"a": 10.307, "b": 6.506, "c": 6.175, "beta": 110.62}, "sites": [["Cs", "4i", 0.3856, 0, 0.1748], ["K", "4i", 0.1993, 0, 0.583], ["Ru", "2a", 0, 0, 0], ["O", "8j", 0.1115, 0.2053, 0.196]], "relaxed_in": "r²SCAN", "starting_structure": "a calculated one, made by putting other elements into a structure from the Materials Project or the Crystallography Open Database and relaxing it with the learned potential PET-OMat"}, "values": {"sites": {"Ru": {"isomer_shift_mm_per_s": 0.36, "quadrupole_coupling_mm_per_s": 0.07, "Vzz_1e21_V_per_m2": 0.95, "asymmetry": 0.99, "contact_hyperfine_field_T": null}}}, "ground_state": {"method": "r²SCAN", "program": "dft", "energy_above_hull_meV_per_atom": 7, "magnetic_order": "antiferromagnetic", "kind_of_order_is_decided_in_this_method": false}, "notes_on_the_results": {"notes": ["At Ru the asymmetry is so near 1 that the quadrupole coupling and Vzz have no sign.", "At Ru the calculation gives a contact hyperfine field of size 27.7 T.", "By Löwdin's projections, Ru's d orbitals hold 6.30 electrons, and dxy + dx²−y² − (dxz + dyz)/2 − dz² is −1.16, with z along the axis of Vzz. These counts move charge from anions to cations, so they compare only between sites with like neighbours, and to about 0.03 electron. A positive imbalance makes Vzz more positive, but uneven p orbitals, which aren't counted, often outweigh it.", "The remaining notes are on the crystal's structure and ground state.", "The magnetic order is undecided, since the lowest states are too close to rank with confidence.", "The gap depends on the order: in r²SCAN and on the same k-points, another state, with a net moment of 2.0 μB per formula unit, has a gap that is 0.12 eV narrower.", "Without a U, the gap in r²SCAN of a compound with moments on an open d shell can be several times too narrow.", "The ground state leaves out spin–orbit coupling, which is strong on Ru, and can change or remove the moments, and with them the order and any gap."]}, "run_times": {"this_property": ["r²SCAN single point with electric field gradients (18 atoms, 96 k-points, spin-polarised): 38 s on 16 vCPUs (AMD EPYC).", "r²SCAN single point (18 atoms, 96 k-points, spin-polarised): 35 s on 16 vCPUs (AMD EPYC).", "Together these used 19 vCPU-minutes."]}}